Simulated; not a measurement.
{"formula": "Ni2ZrGe", "space_group": "Cmcm", "property": "orbital make-up of the electronic states", "method": {"name": "r²SCAN, with Löwdin's projections of the states", "program": "our DFT code", "known_error": "In our tests on 61 crystals, our DFT code and VASP agreed within 0.05 eV on a centre and 1 point on a share nine times in ten, but another choice of orbitals often changes a share by 10 to 60% of itself, and typically moves a centre by 0.1 eV, or by 0.3 for an early metal's d and 0.7 for a metal's p."}, "notes": ["Our DFT code projects the states on free atoms' orbitals, made orthogonal by Löwdin's method, and our own script averages over energy, so counts and shares are approximate.", "A shell's centre is the mean energy of the middle 80% of its filled states, over all its element's atoms, and its marks are the means around their 10% and 90% points. Its count includes its share of the bonds, so a formally empty shell has one too.", "Energies are from the Fermi level, and states are counted down to −12 eV, or −17 for Zr 4d, Ge 4s and Ge 4p. A shell may have gaps between its marks, so its centre is a mean and needn't be a level. Weight in a distant band can pull a mark far out, and the centre too.", "Densities of states are of both spins, and are converged to about 5%, except beside narrow peaks and in dips. Those at the Fermi level are averaged over about 0.1 eV, so beside a steep edge they take in its tail.", "The rest of the states lies in shells that aren't named, such as most elements' outer s, or in no orbital, as between the atoms. Most metals' empty p shells aren't projected on, so their neighbours' counts and shares take in part of that weight."], "structure": {"cell": {"a": 3.717, "b": 9.526, "c": 6.435}, "sites": [["Ni", "8f", 0, 0.1306, 0.0549], ["Zr", "4c", 0, 0.4377, 0.25], ["Ge", "4c", 0, 0.7227, 0.25]], "relaxed_in": "r²SCAN", "starting_structure": "a calculated one from the Alexandria database"}, "values": {"filled_shells": {"Ni 3d": {"electrons_per_atom": 8.8, "centre_eV": -2.15, "lower_mark_eV": -3.6, "upper_mark_eV": -1.0}, "Zr 4d": {"electrons_per_atom": 3.1, "centre_eV": -2.6, "lower_mark_eV": -6.0, "upper_mark_eV": -0.5}, "Ge 4s": {"electrons_per_atom": 1.4, "centre_eV": -9.66, "lower_mark_eV": -11.0, "upper_mark_eV": -4.8}, "Ge 4p": {"electrons_per_atom": 3.2, "centre_eV": -3.88, "lower_mark_eV": -6.0, "upper_mark_eV": -0.9}}, "states_at_the_fermi_level_per_eV_per_atom": 0.62, "mean_states_per_eV_per_atom_in_ranges_from_the_fermi_level": {"−1.5 to 0 eV": 1.01, "−0.3 to 0 eV": 0.57, "0 to 0.3 eV": 0.62, "0 to 1.5 eV": 0.57}, "shares_at_the_fermi_level_percent": {"Ni 3d": 48, "Zr 4d": 27, "Ge 4p": 17, "Ge 4s": 1, "the rest": 8}, "states_at_the_fermi_level_per_eV_per_atom_of_its_element": {"Ni 3d": 0.59, "Zr 4d": 0.66, "Ge 4s": 0.015, "Ge 4p": 0.41}}, "ground_state": {"method": "r²SCAN", "program": "our DFT code", "energy_above_hull_meV_per_atom": 75, "magnetic_order": "none"}, "notes_on_the_results": {"notes": ["Within 1.5 eV of the Fermi level the density of states, per eV and atom and averaged over about 0.1 eV, is highest (1.97) at −1.25 eV. Within 1.5 eV of the Fermi level it is lowest (0.30) at +0.95 eV.", "The remaining notes are on the crystal's structure and ground state.", "Another structure of this formula, one from Alexandria in space group P6_3/mmc, lies 43 meV per atom below the crystal."]}, "run_times": {"this_property": ["Our DFT code, r²SCAN single point with density of states (8 atoms, 600 k-points, 3,610-point k-mesh for the density of states): 20 s on 16 vCPUs (AMD EPYC)."]}}